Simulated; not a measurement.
{"formula": "SrGaSbO", "space_group": "P6_3mc", "property": "relaxed structure and formation energy", "method": {"name": "r²SCAN", "program": "dft", "known_error": "On compounds other than oxides and halides in our tests, it missed measured formation enthalpies by 0.06 eV per atom and volumes by 1.6% on average. Its competing phases and elements may have used one too. Put on one zero, their energies agreed within 0.13 meV per atom in nine of ten, but about one magnetic run in fifty ended in another state."}, "notes": ["A learned potential took the relaxation's first steps, and DFT finished it. No distortion of lower symmetry was looked for, except any that an order of spins or orbitals brings, so the crystal may be unstable against one.", "The values with spin–orbit coupling rest on a further run, with no atom moved. All the others leave it out.", "The hull is built from a list of measured and predicted phases of these elements, in the same method. Most of those were relaxed by a learned potential and then loosely by DFT, which in a few left the potential's cell as it was.", "The gap in r²SCAN is typically 20 to 30% too narrow, by our tests.", "With spin–orbit coupling a gap in r²SCAN is usually too narrow, so it needn't be nearer the real one than the gap without."], "values": {"formation_energy_eV_per_atom": -1.65, "energy_above_hull_meV_per_atom": 7, "cohesive_energy_eV_per_atom": 4.16, "band_gap_eV": 1.4, "gap_is_direct": false, "least_direct_gap_eV": 1.7, "density_g_per_cm3": 5.16, "volume_Å3_per_atom": 23.74, "magnetic_order": "none", "formation_energy_with_spin_orbit_eV_per_atom": -1.65, "band_gap_with_spin_orbit_eV": 1.19, "least_direct_gap_with_spin_orbit_eV": 1.5, "dimensions_of_bonding": 3, "is_polar": true, "nearest_neighbours_Å": {"Ga–O": 1.86, "Sr–O": 2.51, "Ga–Sb": 2.65}, "neighbours": {"Sr": "3 O at 2.51 Å, 3 Ga at 3.48 Å and 4 Sb (1 at 3.52 and 3 at 3.59 Å)", "Ga": "1 O at 1.86 Å and 3 Sb at 2.65 Å [GaOSb₃ tetrahedron, angles 106 to 113°]", "Sb": "3 Ga at 2.65 Å and 4 Sr (1 at 3.52 and 3 at 3.59 Å)", "O": "1 Ga at 1.86 Å and 3 Sr at 2.51 Å [OGaSr₃ tetrahedron, angles 104 to 114°]"}, "lowest_mixture_of_other_formulas": [{"formula": "GaSb", "space_group": "F-43m", "share_of_atoms": 0.5, "formation_energy_eV_per_atom": -0.235, "structure_is_from": "the Materials Project"}, {"formula": "SrO", "space_group": "Fm-3m", "share_of_atoms": 0.5, "formation_energy_eV_per_atom": -2.976, "structure_is_from": "the Materials Project"}], "energy_above_that_mixture_meV_per_atom": -45}, "structure": {"cell": {"a": 4.216, "c": 12.336}, "sites": [["Sr", "2b", "1/3", "2/3", 0], ["Ga", "2a", 0, 0, 0.2012], ["Sb", "2b", "1/3", "2/3", 0.2857], ["O", "2a", 0, 0, 0.0501]], "relaxed_in": "r²SCAN", "before_relaxation": {"source": "a guess, made by putting other elements into another crystal's structure, and relaxing or resizing it with learned potentials", "space_group": "P6_3mc", "cell": {"a": 4.196, "c": 12.27}, "sites": [["Sr", "2b", "1/3", "2/3", 0], ["Ga", "2a", 0, 0, 0.2029], ["Sb", "2b", "1/3", "2/3", 0.2884], ["O", "2a", 0, 0, 0.0508]]}}, "notes_on_the_results": {"notes": ["Through its 3 O, Sr shares corners with 6 Sr (Sr–O–Sr 114°). That count leaves out Ga and Sb.", "The formation energy is relative to fcc Sr (ferromagnetic in r²SCAN, unlike the real metal; the moments lower that metal by about 8 meV per Sr atom), α-Ga, rhombohedral Sb and O₂ molecules.", "The crystal lies 7 meV per atom above another structure of this formula, one from our own calculations in space group R3m. That structure has a formation energy of −1.657 eV per atom and 23.7 Å³ per atom, and is listed with 4 atoms in its primitive cell. On its own mesh of k-points, that structure's gap is 1.4 eV in r²SCAN.", "The relaxed crystal is itself among the listed phases, one built by analogy with a form of SrGaAsO.", "No moments survive from a start with parallel spins.", "The band gap is indirect, from Γ to M. The least direct gap lies at Γ."]}, "run_times": {"relaxation_and_ground_state": ["The learned potential PET-MAD, first guess at the structure, which DFT may not use (8 atoms): 14 s on 4 vCPUs (AMD EPYC).", "r²SCAN single point, 3 runs (8 atoms): from 8 s (50 k-points) to 14 s (243 k-points) on 4 vCPUs (AMD EPYC), summing to 34 s.", "r²SCAN relaxation (8 atoms, 72 k-points, 6 steps): 12 s on 4 vCPUs (AMD EPYC).", "r²SCAN single point with band energies, 2 runs (8 atoms, 72 k-points): 9 s (bands at 8 k-points) and 18 s (bands at 49 k-points) on 4 vCPUs (AMD EPYC).", "r²SCAN+SOC single point with band energies (8 atoms, 50 k-points, bands at 7 k-points): 21 s on 4 vCPUs (AMD EPYC).", "r²SCAN+SOC single point with band energies (8 atoms, 50 k-points, with a search for the band edges over many further k-points): 10 s on 16 vCPUs (AMD EPYC).", "Together these used 9.9 vCPU-minutes."]}}